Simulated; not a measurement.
{"formula": "CsSiH5", "space_group": "Imma", "property": "refractive index and optical absorption", "method": {"name": "r²SCAN by independent particles, moved to HSE06's gap, without excitons, local fields, phonons or spin–orbit coupling", "program": "dft", "known_error": "In our tests on 54 crystals with direct gaps over 1.2 eV, it missed the refractive index measured below the gap by 3% on average, while Abbe numbers were about a quarter too high, and absorption near the edge was often only half the measured."}, "notes": ["The onsets share the error of HSE06's gap. In our tests on 150 semiconductors to which it gave 1 to 4 eV, HSE06 missed the measured gap by 0.3 eV on average, and was up to about 1 eV too narrow in ionic ones.", "Coordinates of k are in the reciprocal axes of the conventional cell.", "The remaining notes are on the crystal's structure and ground state.", "The gap in r²SCAN is typically 20 to 30% too narrow, by our tests."], "values": {"refractive_index_at_long_wavelengths": 1.79, "electronic_permittivity": 3.21, "refractive_index_at_589_nm": 1.85, "refractive_index_at_589_nm_by_polarisation": {"along a": 1.93, "along b": 1.78, "along c": 1.83}, "birefringence_at_long_wavelengths": 0.122, "birefringence_at_589_nm": 0.153, "abbe_number": 18, "onset_of_direct_absorption_at_1_per_μm_eV": 3.4, "onset_above_band_gap_eV": 0.28, "onset_of_direct_absorption_at_10_per_μm_eV": 4.33, "direct_absorption_at_589_nm_per_μm": 0, "efficiency_of_an_ideal_solar_cell_0.5_μm_thick_by_direct_absorption_percent": 1.6}, "structure": {"cell": {"a": 5.283, "b": 10.068, "c": 7.841}, "sites": [["Cs", "4a", 0, 0, 0], ["Si", "4e", 0, 0.25, 0.4045], ["H", "4c", 0.25, 0.25, 0.25], ["H", "8h", 0, 0.0983, 0.3736], ["H", "8i", 0.2154, 0.25, 0.5375]], "relaxed_in": "r²SCAN", "starting_structure": "a calculated one from the Alexandria database"}, "ground_state": {"method": "r²SCAN", "program": "dft", "energy_above_hull_meV_per_atom": 45, "magnetic_order": "none"}, "notes_on_the_results": {"notes": ["Every transition is moved up by 0.60 eV, which makes the least direct gap 3.35 eV, as in HSE06. The band gap in HSE06 is 3.12 eV, and without phonons nothing is absorbed between the two.", "The transition across r²SCAN's least direct gap, at the zone-boundary point k = (0, 1, 0), is weak: its Kane energy 2|p|²/m is 0.97 eV, as a mean over polarisations (0.00 along a, 0.00 along b and 2.9 along c). The first transition at that point whose mean Kane energy is 1 eV or more lies 1.93 eV higher.", "Some polarisation reaches 1 per μm at 3.37 eV, and at 3.98 eV all of them do, a spread of 0.61 eV. By axis, it is first reached at 3.40 eV along a, 3.98 eV along b and 3.37 eV along c.", "Up to 10 eV, the mean ε₂, smoothed by 0.1 eV, has peaks of 2.3 at 5.1 eV and 3.3 at 7.2 eV.", "Sunlight (AM1.5G) offers 1.3 mA/cm² above the band gap of 3.12 eV, of which a film 500 nm thick on a mirror, with no reflection at its front, absorbs 0.6 by direct transitions. With only the radiative loss of a perfect absorber with that gap, a film's efficiency would be 1.6%."]}, "run_times": {"this_property": ["HSE06 single point with band energies (14 atoms, 45 k-points, bands at 7 k-points): 12 s on 16 vCPUs (Intel Xeon).", "r²SCAN single point with independent-particle optics (14 atoms, 96 k-points, 48-point k-mesh for the optics, 63 bands, k·p interpolation between the k-points): 35 s on 4 vCPUs (Intel Xeon).", "r²SCAN single point with independent-particle optics (14 atoms, 96 k-points, 1 k-point for the optics, 23 empty bands): 12 s on 4 vCPUs (Intel Xeon).", "Together these used 6.3 vCPU-minutes."]}}